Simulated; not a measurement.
{"formula": "Sr2NbMoO6", "space_group": "C2/m", "property": "surface energy and band edges", "of": {"face": "(0 0 1)", "terminations": ["O, with Mo at 0.90 Å beneath it as cut", "Sr, with 2 O at 0.18 Å beneath it as cut"]}, "method": {"name": "r²SCAN+U (U = 2.7 eV on Mo) on a slab", "program": "dft"}, "notes": ["The cut breaks 25.0 Sr–O (2.53 to 3.10 Å), 7.1 Mo–O (2.09 to 2.10 Å) and 3.6 Nb–O (1.98 Å) bonds per nm², for the two new faces together.", "The slab's two sides differ, so its energy and stress are their means, and any pair of numbers is in the order of the terminations.", "With a U, the d or f electrons at a face may have several states, and no other was sought.", "The slab is bare and stoichiometric. A learned potential (PET-OMat) chose its cut.", "The remaining notes are on the crystal's structure and ground state.", "A non-collinear magnetic order, of which none was calculated, may be lower.", "The gap in r²SCAN+U may be too narrow, but a U on Mo or W can also open a gap in a crystal that is really a metal.", "r²SCAN+U can choose the wrong magnetic order, or give one to a crystal that really has none."], "caution": "Some of these results are doubtful; see the notes after them.", "values": {"mean_surface_energy_J_per_m2": null, "ionisation_energy_eV": null, "electron_affinity_eV": null}, "structure": {"cell": {"a": 9.859, "b": 5.691, "c": 5.743, "beta": 125.45}, "sites": [["Sr", "4i", 0.25, 0, 0.7558], ["Nb", "2a", 0, 0, 0], ["Mo", "2d", 0, 0.5, 0.5], ["O", "4i", 0.2423, 0, 0.3087], ["O", "8j", 0.0356, 0.2443, 0.7937]], "relaxed_in": "r²SCAN+U (U = 2.7 eV on Mo)", "starting_structure": "a calculated one, made by putting other elements into a structure from the Materials Project or the Crystallography Open Database and relaxing it with the learned potential PET-OMat", "slab": {"atoms": 100, "thickness_A": 23.4, "surface_cell": {"a": 5.69, "b": 9.86, "gamma": 90.0}}}, "ground_state": {"method": "r²SCAN+U", "program": "dft", "energy_above_hull_meV_per_atom": 0, "magnetic_order": "antiferromagnetic"}, "notes_on_the_results": {"notes": ["As cut, the slab has an electric field inside, from a polar cut or from charge that passes between its sides, and it wasn't relaxed. Another termination of this face needn't have one. Such a field tilts a slab's levels, and makes its energy depend on its thickness. So its figures are unreliable, and none is given as a value.", "The remaining notes are on the crystal's structure and ground state.", "The lowest calculated mixture of competing phases rests on the fitted energy of Mo, with which that metal's compounds are usually off by 0.1 eV for each of its atoms, and seldom by over 0.3. Alloys and other metal-rich compounds of Mo are left out in r²SCAN+U, and one of them might lower the mixture.", "In its magnetic order, a distortion shifts atoms by up to 0.04 Å, which is averaged out in the structure that is given."], "on_the_method": {"known_error": "None applies, since it gives no value."}}, "run_times": {"this_property": ["The learned potential PET-OMat, first guess at the structure, which DFT may not use (20 atoms): 11 s on 4 vCPUs (AMD EPYC).", "The learned potential PET-OMat, screening and relaxations of candidate slabs, 4 runs: from 60 s (at most 96 atoms, 1 face) to 12 min (at most 200 atoms, 3 faces) on 16 vCPUs, summing to 19 min.", "r²SCAN+U single point, 19 runs (spin-polarised): from 10 s (20 atoms, 54 k-points) to 8.0 min (100 atoms, 12 k-points, cell with vacuum) on 16 vCPUs, summing to 38 min.", "r²SCAN+U single point (100 atoms, 60 k-points, spin-polarised, cell with vacuum): 10 min on 32 vCPUs (AMD EPYC).", "r²SCAN+U relaxation in a fixed cell, 6 runs (spin-polarised, cell with vacuum): from 56 s (40 atoms, 9 k-points, 6 steps) to 3.9 min (100 atoms, 6 k-points, 11 steps) on 16 vCPUs (AMD EPYC), summing to 11 min.", "r²SCAN+U single point with band energies, 4 runs (spin-polarised): from 9 s (20 atoms, 36 k-points, bands at 1 k-point) to 9.2 min (100 atoms, 12 k-points, bands at 22 k-points, cell with vacuum) on 16 vCPUs, summing to 19 min.", "HSE06 single point with band energies (20 atoms, 36 k-points, bands at 3 k-points, spin-polarised): 39 s on 16 vCPUs (AMD EPYC).", "PBEsol+U single point (20 atoms, 12 k-points, spin-polarised): 8 s on 4 vCPUs (AMD EPYC).", "HSE06 single point (20 atoms, 36 k-points, spin-polarised): 3.5 min on 16 vCPUs (AMD EPYC).", "HSE06 single point, 3 runs (spin-polarised, cell with vacuum): from 2.9 min (60 atoms, 4 k-points) to 5.1 min (60 atoms, 6 k-points) on 16 vCPUs, summing to 11 min.", "Together these used 33 vCPU-hours.", "These runs were for 5 cuts of its faces together."]}}